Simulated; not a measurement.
{"formula": "Ca2FePdO6", "space_group": "C2/m", "property": "magnetic moments under pressure", "method": {"name": "r²SCAN+U (U = 2.5 eV on Fe), from cells of slightly less and more volume with the shape and atoms relaxed, at 0 K", "program": "dft", "known_error": "In our tests of r²SCAN on three strongly magnetic metals, the net moment's fall with pressure was within 12% of the measured one in two of them, but three times too small in YFe₂, and in 29 crystals whose d ln m/d ln V was 1 or more, another meta-GGA found no magnetic order in half, and typically differed by a factor of two in the rest."}, "notes": ["The remaining notes are on the crystal's structure and ground state.", "r²SCAN+U can choose the wrong magnetic order, or give one to a crystal that really has none."], "caution": "The crystal's structure or ground state is in some doubt; see the notes after the results.", "structure": {"cell": {"a": 9.361, "b": 5.372, "c": 5.467, "beta": 125.19}, "sites": [["Ca", "4i", 0.2508, 0, 0.7645], ["Fe", "2a", 0, 0, 0], ["Pd", "2d", 0, 0.5, 0.5], ["O", "4i", 0.247, 0, 0.3417], ["O", "8j", 0.0557, 0.2478, 0.8105]], "relaxed_in": "r²SCAN+U (U = 2.5 eV on Fe)", "starting_structure": "a calculated one from the Alexandria database"}, "values": {"log_moment_slope_with_log_volume": 0.53, "hydrostatic_bulk_modulus_GPa": 156}, "ground_state": {"method": "r²SCAN+U", "program": "dft", "energy_above_hull_meV_per_atom": 63, "magnetic_order": "antiferromagnetic", "kind_of_order_is_decided_in_this_method": false}, "notes_on_the_results": {"notes": ["With 2% less and more volume (steps of 0.02 in ln V), and the shape and atoms relaxed, in the same magnetic order, the pressure changes by +3.25 and −2.97 GPa, which is a bulk modulus of 156 GPa. Each 1% of volume changes a by 0.36%, b by 0.41% and c by 0.22%, and the angles too.", "The integral of the spin density's size, which is 0.45 μB per atom, changes by −1.10% when squeezed and by +1.04% when stretched, so d ln m/d ln V is 0.53.", "The remaining notes are on the crystal's structure and ground state.", "The crystal's relaxation began in space group R-3 with 10 atoms in the primitive cell, and didn't keep that symmetry.", "Another structure of this formula, one from Alexandria in space group P2_1/c, lies 20 meV per atom below the crystal.", "The magnetic order is undecided, since the states that were compared may fill their orbitals differently.", "Against the structure on which the magnetic orders were first compared, the lowest one's relaxation strains the crystal by up to 2.7% and shifts atoms by up to 0.34 Å.", "The crystal comes out as a metal with its U, which suits insulators: a U favours moments, and an order of charges or orbitals that would open a gap can be missed."]}, "run_times": {"this_property": ["r²SCAN+U relaxation in a fixed cell, 9 runs (20 atoms, 450 k-points, spin-polarised): from 1.7 min (3 steps) to 3.2 min (4 steps) on 16 vCPUs (AMD EPYC), summing to 20 min."]}}